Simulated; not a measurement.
{"step": "CH2C(CH2)NCCHN* → CH2C(CH2)NC* + HCN*", "face": "δ-Ni₂Si(100)", "about": "Part of a network of reactions for the thermal atomic layer deposition of Ni2Si on itself. The slab was cut from the crystal at rev-vdW-DF2's lattice (a = 5.016, b = 3.715, c = 7.040 Å), and is 6.9 Å thick, with its lowest 44% of atoms held and Ni outermost. In rev-vdW-DF2 it had the lowest surface energy, by only 1 to 3%, of 57 endings of 9 low-index faces that aren't polar, each in its smallest cell, at chemical potentials midway between those of the film's equilibria with its two neighbouring solids. In rev-vdW-DF2's tests of this slab with Cl, CO and an adatom, a finer k-mesh than the energies' moved an energy of adsorption by up to 0.007 eV (0.5%), a wider cell (where the site was the same) by 0.009 eV (0.7%), and more held layers by 0.07 eV (5.0%), where the percentages are of those energies' mean size. The film is taken to be this form of the crystal, though it may grow in another, or be amorphous.", "method": "Plane-wave PAW DFT in our DFT code. rev-vdW-DF2 made the structures and vibrations, from starts that learned potentials proposed, and r²SCAN+rVV10, optB88-vdW and RPBE are single points on those structures. optB88-vdW is close kin to rev-vdW-DF2, so their agreement shows little, and RPBE has no dispersion, so it binds large fragments too weakly. A star marks what is adsorbed. Each fragment is alone in its cell on a clean face, where a film that grows is crowded and rough. Energies are electronic, with no zero-point energy unless they say so. The slab is Ni48Si24, with its lowest 32 atoms held, in a cell of 1.05 nm² by 25 Å, with a dipole correction. Its k-mesh is 2×2 shifted for structures and 3×3 for energies, which are extrapolated from a Gaussian smearing of 0.2 eV. Each energy had a search for lower electronic states. rev-vdW-DF2's also tested for a magnet, and the other methods have spin only where it found one. Wavenumbers are with the slab held still, so by the reduced mass the stretch of a bond to one of its atoms is too low, by up to about half where that atom is much the lighter. Reactants and products are each at their lowest found, and apart, from runs that aren't among those timed here. Atoms count as bonded within 1.22 times the sum of their covalent radii plus 0.1 Å, and hollows of different stacking aren't told apart.", "search": "The learned potential PET-MAD began 18 scans and 40 guesses with the bonds half made, and refined the lowest, which it also tried at 24 other places. Another learned potential climbed from 32 copies of the lowest tops. DFT tried 3 of the lowest paths, and a lower one may exist. Moves between sites and conformers are taken to be faster than the step. One calculator jumped between all these structures, which is the likely cause of any warning on its trajectory's energy.", "known_errors": ["Against 15 barriers of small molecules on Ru, Rh, Ir and NiAl, derived from measurements (three are those of functionals that match molecular beams, one of them RPBE), the mean absolute error was 0.41 eV (46% of the mean size) in rev-vdW-DF2, 0.50 (55%) in r²SCAN+rVV10, 0.35 (39%) in optB88-vdW and 0.16 (18%) in RPBE. On average rev-vdW-DF2 put the 7 from the gas 0.56 eV (77%) too low, the 5 splittings on the surface 0.29 eV (31%) too low and the 3 recombinations 0.28 eV (22%) too high. In rev-vdW-DF2, 29 differences between them of over 0.2 eV (0.87 on average) were 58% off, and 86% had the right sign. So rev-vdW-DF2 missed our pass mark (0.2 eV and 25%, with differences under 50% off and 85% right in sign). RPBE met it. Trends between faces are barely tested. No measured case had a halogen, a precursor or a large ligand, or was on Mo or a silicide.", "A random 162 steps were searched again on PET-MAD alone, about three times as hard and from another seed. In rev-vdW-DF2 its top was over 0.1 eV lower (about 14% of a typical barrier) in 24, and that much higher in 11. Only 10 of the lower ones were converged saddles that lead to the products, and those were at most 0.5 eV lower.", "As a test of the program alone, VASP made r²SCAN+rVV10 single points on the same structures for 1099 steps of smaller fragments without spin. Its barriers differed from our DFT code's by a mean 0.004 eV (0.6% of their mean size), and by at most 0.03."], "outcome": "The top is a saddle that was converged on DFT's forces, with a negative curvature along its mode. DFT relaxations from its two sides gave the structures before and after it. Those could stop at 0.05 eV/Å, so either may be a shelf and no true minimum.", "top_above_the_reactants_eV": {"rev-vdW-DF2": 1.15, "r²SCAN+rVV10": 1.18, "optB88-vdW": 1.23, "RPBE": 1.16, "range": "0.08 eV, 7% of their mean size (0.08 eV without RPBE)"}, "reaction_energy_eV": {"rev-vdW-DF2": 0.23, "r²SCAN+rVV10": 0.15, "optB88-vdW": 0.29, "RPBE": 0.19, "range": "0.14 eV, 65% of their mean size (0.14 eV without RPBE)", "signs": "agree"}, "rates": {"about": "By transition-state theory, at kT/h over the highest in free energy of the top and the two sides, with no tunnelling, diffusion or count of equivalent paths. Where two fragments meet, a constant is per site, and is to be multiplied by both coverages. The adsorbate's atoms vibrate harmonically on a rigid slab, with imaginary modes and those under 50 cm⁻¹ raised to that, which understates the entropy of what is loosely bound.", "°C": [200, 300, 400], "forward": {"rev-vdW-DF2_zero_point_change_to_the_top_eV": -0.11, "rev-vdW-DF2_prefactor_over_the_top_at_300_°C_per_s": "3.2e+13", "log10_rate_constant_per_s": {"rev-vdW-DF2": [2.3, 4.4, 5.8], "r²SCAN+rVV10": [2.0, 4.1, 5.6], "optB88-vdW": [1.5, 3.7, 5.3], "RPBE": [2.2, 4.3, 5.8], "range": [0.8, 0.7, 0.5], "range_without_RPBE": [0.8, 0.7, 0.5]}}, "backward": {"rev-vdW-DF2_zero_point_change_to_the_top_eV": -0.02, "rev-vdW-DF2_prefactor_over_the_top_at_300_°C_per_s": "3.0e+12", "log10_rate_constant_per_s": {"rev-vdW-DF2": [2.8, 4.5, 5.7], "r²SCAN+rVV10": [1.6, 3.5, 4.9], "optB88-vdW": [2.6, 4.4, 5.6], "RPBE": [2.3, 4.1, 5.3], "range": [1.2, 1.0, 0.8], "range_without_RPBE": [1.2, 1.0, 0.8]}}}, "in_rev-vdW-DF2": {"apart": {"CH2C(CH2)NCCHN*": "C to 1 Ni (×3); N to 1 Ni and 1 Si", "HCN*": "C to 1 Ni; N to 1 Ni", "CH2C(CH2)NC*": "C to 1 Ni (×4)"}, "along_the_path": {"before": {"eV_against_the_top_on_the_structures_mesh": -0.85, "parting_C9–C10_Å": 1.47, "bonded": "C to 1 Ni (×3); C to 2 Ni; N to 2 Ni and 1 Si"}, "top": {"eV_against_the_top_on_the_structures_mesh": 0.0, "parting_C9–C10_Å": 1.93, "bonded": "C to 1 Ni (×3); C to 2 Ni; N to 1 Ni"}, "after": {"eV_against_the_top_on_the_structures_mesh": -0.71, "parting_C9–C10_Å": 2.9, "bonded": "C to 1 Ni (×4); C to 2 Ni; N to 1 Ni"}}, "at_the_top": {"bonds_to_the_slab_Å": {"C1–Ni(s)": [2.03], "C5–Ni(s)": [2.01], "C9–Ni(s)": [1.93, 1.95], "C10–Ni(s)": [2.17], "N12–Ni(s)": [1.81]}, "own_bonds_Å": {"C1–C4": 1.45, "C4–C5": 1.43, "C4–N8": 1.38, "N8–C9": 1.26, "C10–N12": 1.24}, "bader_charge_e": -0.86, "bader_charges_e": {"C1": -0.13, "C4": 0.41, "C5": -0.13, "N8": -1.27, "C9": 0.46, "C10": 0.66, "N12": -1.14}, "work_function_eV": {"clean": 4.95, "with_it": 4.55}, "d_band_centre_of_the_bonded_atoms_when_clean_eV": -1.46, "largest_move_of_a_slab_atom_Å": 0.5, "wavenumbers_cm-1": "347i 85 110 135 146 252 273 296 340 371 381 400 430 478 491 581 655 663 706 822 847 912 978 1004 1039 1257 1278 1409 1421 1540 1636 2993 3008 3018 3080 3103", "structure_Å": "C1 0.00 0.00 1.66; H2 1.06 0.18 1.86; H3 -0.66 0.77 2.08; C4 -0.43 -1.36 1.89; C5 -1.81 -1.74 2.07; H6 -1.98 -2.73 2.50; H7 -2.49 -0.96 2.42; N8 0.51 -2.36 2.00; C9 1.27 -2.98 1.22; C10 1.61 -4.76 1.91; H11 1.12 -4.68 2.89; N12 2.30 -5.68 1.46; Ni(s) -0.36 0.11 -0.33; Ni(s) -2.10 -1.73 0.08; Ni(s) 2.20 -2.46 -0.40; Ni(s) 0.61 -4.37 0.02; Ni(s) 3.07 -6.59 0.10"}}, "run_times": ["a search for a fragment's poses with the learned potential PET-MAD (84 atoms): 692 s on 16 vCPUs (AMD EPYC).", "a search for a step's saddles with the learned potential PET-MAD (84 atoms): 950 s on 16 vCPUs (AMD EPYC).", "rev-vdW-DF2 search for a saddle and its ends in our DFT code, with the learned potential PET-MAD choosing the steps, 2 runs (84 atoms): 470 to 598 s each on 16 vCPUs (AMD EPYC).", "rev-vdW-DF2 relaxation of a slab in our DFT code (72 atoms): 23 s on 16 vCPUs (AMD EPYC).", "rev-vdW-DF2 single point on a slab in our DFT code, with a search for lower electronic states, 3 runs (72 to 84 atoms): 17 to 298 s each on 16 vCPUs (AMD EPYC).", "r²SCAN+rVV10 single point on a slab in our DFT code, with a search for lower electronic states, 2 runs (72 to 84 atoms): 100 to 169 s each on 16 vCPUs (AMD EPYC).", "optB88-vdW single point on a slab in our DFT code, with a search for lower electronic states, 2 runs (72 to 84 atoms): 37 to 56 s each on 16 vCPUs (AMD EPYC).", "RPBE single point on a slab in our DFT code, with a search for lower electronic states, 2 runs (72 to 84 atoms): 30 to 67 s each on 16 vCPUs (AMD EPYC, Intel Xeon).", "searches for saddles and their ends with a learned potential, and not DFT (84 atoms): 7 s on one shared H100.", "rev-vdW-DF2 force constants of an adsorbate by finite differences in our DFT code, 2 runs (84 atoms): 685 to 1,320 s each on 16 vCPUs (AMD EPYC, Intel Xeon)."]}